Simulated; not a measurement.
{"formula": "Rb3Sr2PaO6", "space_group": "C2/m", "property": "refractive index and optical absorption", "method": {"name": "r²SCAN by independent particles, moved to HSE06's gap, without excitons, local fields, phonons or spin–orbit coupling", "program": "dft", "known_error": "In our tests on 54 crystals with direct gaps over 1.2 eV, it missed the refractive index measured below the gap by 3% on average, while Abbe numbers were about a quarter too high, and absorption near the edge was often only half the measured."}, "notes": ["If p, d or f levels of Pa form a band edge, spin–orbit coupling mixes them, which can brighten a weak or forbidden transition, though not one that parity forbids, and can shrink the spread between polarisations. r²SCAN misplaces the f levels of Pa, so the transitions from or to them are unreliable.", "The onsets share the error of HSE06's gap. In our three tests on gaps that end in an empty f level, HSE06 without spin–orbit coupling lay 0 to 1.1 eV above the measured optical gap.", "Coordinates of k are in the reciprocal axes of the conventional cell.", "The remaining notes are on the crystal's structure and ground state.", "Few compounds of Pa have been made, so a missing competing phase is likelier than usual.", "Where empty 5f levels set the gap, that in r²SCAN can be far narrower than a hybrid functional's, and we haven't tested it against measurement.", "With spin–orbit coupling a gap in r²SCAN is usually too narrow, so it needn't be nearer the real one than the gap without."], "caution": "Some of these results are doubtful; see the notes after them.", "values": {"refractive_index_at_long_wavelengths": 1.79, "electronic_permittivity": 3.19, "refractive_index_at_589_nm": 1.81, "refractive_index_at_589_nm_by_polarisation": {"perpendicular to the ab plane": 1.79, "along b": 1.83, "along a": 1.83}, "birefringence_at_long_wavelengths": 0.036, "birefringence_at_589_nm": 0.038, "abbe_number": 41, "onset_of_direct_absorption_at_1_per_μm_eV": 5.11, "onset_above_band_gap_eV": 0.1, "onset_of_direct_absorption_at_10_per_μm_eV": 5.92, "direct_absorption_at_589_nm_per_μm": 0, "efficiency_of_an_ideal_solar_cell_0.5_μm_thick_by_direct_absorption_percent": 0.0}, "structure": {"cell": {"a": 6.362, "b": 11.004, "c": 6.841, "beta": 108.03}, "sites": [["Rb", "2a", 0, 0, 0], ["Rb", "4g", 0, 0.3295, 0], ["Sr", "4h", 0, 0.1665, 0.5], ["Pa", "2d", 0, 0.5, 0.5], ["O", "4i", 0.2688, 0, 0.6846], ["O", "8j", 0.2079, 0.3533, 0.6831]], "relaxed_in": "r²SCAN", "starting_structure": "a calculated one from the Alexandria database"}, "ground_state": {"method": "r²SCAN", "program": "dft", "energy_above_hull_meV_per_atom": 0, "magnetic_order": "none"}, "notes_on_the_results": {"notes": ["Every transition is moved up by 1.17 eV, which makes the least direct gap 5.08 eV, as in HSE06. The band gap in HSE06 is 5.00 eV, and without phonons nothing is absorbed between the two.", "The transition across r²SCAN's least direct gap, at a point near k = (0.24, 1, 0.18), is weak: its Kane energy 2|p|²/m is 0.02 eV, as a mean over polarisations. The first transition at that point whose mean Kane energy is 1 eV or more lies 2.55 eV higher.", "Some polarisation reaches 1 per μm at 5.08 eV, and at 5.57 eV all of them do, a spread of 0.49 eV. The first polarisation lies along b and the last at 35° from c, 90° apart. In between, the strongest absorption falls back to 0.66 per μm, at 5.47 eV.", "Up to 12 eV, the mean ε₂, smoothed by 0.1 eV, has peaks of 2.4 at 6.4 eV, 3.5 at 8.0 eV, 3.2 at 8.6 eV and 3.6 at 10.2 eV.", "Spin–orbit coupling, which is left out, narrows the least direct gap by 0.22 eV, and may move the onsets by as much."]}, "run_times": {"this_property": ["HSE06 single point with band energies (12 atoms, 3×3×3 k-mesh, bands at 9 k-points): 79 s on 16 vCPUs (AMD EPYC).", "r²SCAN single point with independent-particle optics (12 atoms, 84 k-points, 115 bands, k·p interpolation between the k-points): 60 s on 4 vCPUs (AMD EPYC).", "r²SCAN single point with independent-particle optics (12 atoms, 84 k-points, 1 k-point for the optics, 47 empty bands): 23 s on 4 vCPUs (AMD EPYC).", "Together these used 27 vCPU-minutes."]}}